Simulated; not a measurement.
{"formula": "Zr2WNi", "space_group": "P4/mmm", "property": "Bader charges", "method": {"name": "r²SCAN, with Bader's analysis of the density", "program": "our DFT code", "known_error": "In our tests on over 100 crystals, our DFT code's and VASP's mean charges of an element differed by 0.01 e in the median, and by about 0.3 e at most, in perchlorates, where our DFT code's match a calculation with all the electrons."}, "notes": ["A Bader charge is not an oxidation state: in a salt it's usually smaller, and in an alloy it also counts how the atoms share the space.", "Our own script averages the atoms' charges, and gives any maximum of the density on a bond between two like atoms of a non-metal or metalloid to those atoms.", "Electrons between the atoms, as in an electride, count as an atom's unless the density has a maximum there.", "The values leave out spin–orbit coupling."], "structure": {"cell": {"a": 3.301, "c": 6.459}, "sites": [["Zr", "2g", 0, 0, 0.2534], ["W", "1c", 0.5, 0.5, 0], ["Ni", "1d", 0.5, 0.5, 0.5]], "relaxed_in": "r²SCAN", "starting_structure": "a calculated one from the Alexandria database"}, "values": {"mean_charges_e": {"Zr": 1.26, "W": -1.3, "Ni": -1.21}, "mean_basin_volumes_Å3": {"Zr": 14.4, "W": 22.9, "Ni": 18.6}}, "ground_state": {"method": "r²SCAN", "program": "our DFT code", "energy_above_hull_meV_per_atom": 199, "magnetic_order": "none"}, "run_times": {"this_property": ["Our DFT code, r²SCAN single point with Bader charges (4 atoms, 2,800 k-points): 29 s on 4 vCPUs (Intel Xeon)."]}}